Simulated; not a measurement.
{"material": "amorphous SiO₂/largely crystalline HfO₂ with an oxide layer of 75% Ta and 25% V", "family": "dipole layers between amorphous silica and largely crystalline hafnia", "design": {"dopant": "Ta", "codopant": "V", "share": 25}, "added_cations_1e14_per_cm2": {"Ta": 5.44, "V": 1.81}, "method": "Learned potentials made this structure. NEP89 quenched the two films, and PET-MAD relaxed them, and then, with every mass set to 25 u, melted the middle of the stack at 5000 K, held it at 3200 K for 4.5 ps, cooled it to 1400 K in 9 ps and then to 100 K, and relaxed it. r²SCAN at 500 eV (PAW, Γ point, dipole correction) then relaxed it for up to 12 steps, towards 0.12 eV/Å. Atoms tagged 0 stayed where the potentials put them, and those tagged 2 moved as one body. The undoped stacks' and crystalline oxides' values were calculated beforehand in the DFT code, with the same PAW files. A threshold shift is the vacuum step of a blank, which is the same stack with a layer of HfO₂, less this stack's.", "check_against_measurements": "This method missed its check: for six elements, differences between mean shifts were 0.32 V off, where 0.25 was allowed and predicting no change gives 0.44. That supports a large change's direction, and not its size. The other quantities are unchecked. No measured shift was compared for V.", "limits": "There is no silicon channel, gate metal or fixed charge, and the layer was put at the interface by hand. The potentials have no explicit long-range electrostatics. PET-MAD's energies favour large dipoles more than r²SCAN's do, so it probably exaggerates differences between layers. The slab's free faces can set its gap. The melt's height is fixed by an assumed volume for each oxide, which the added thickness mostly repeats.", "note": "This is one small glass. Its step scatters from glass to glass by 0.6 to 1.2 V, depending on the layer, so only the mean of many is a prediction. A state's shares are as the DFT code divides it among the atoms, and another division would give other shares.", "zero_of_the_shifts": "The blank only adds HfO₂ to HfO₂, which should shift nothing, yet its vacuum step lies 0.26 ± 0.05 V from that of the stack with no layer, for an unknown cause. So the zero of these shifts is unsure by about that much, and those from the blank were mostly more negative than the measured ones. This layer's mean shift is negative from the blank and positive from the stack with no layer, so the calculation doesn't show which way it moves a threshold.", "threshold_shift_of_all_cells_V": {"mean": -0.199, "standard_error": 0.051, "cells": 126, "mean_from_the_stack_with_no_layer": 0.058}, "r2SCAN": {"vacuum_step_hafnia_less_silica_eV": -1.018, "slab_gap_eV": 2.068, "highest_filled_state_shares": {"O": 0.94, "Si": 0.0, "Hf": 0.04, "V": 0.0, "Ta": 0.02}, "lowest_empty_state_shares": {"O": 0.24, "Si": 0.01, "Hf": 0.01, "V": 0.73, "Ta": 0.01}, "threshold_shift_V": -0.4, "largest_force_left_eV_per_angstrom": 0.08, "dopants": {"Ta": {"effective_coordination_number": 4.68, "oxygen_bond_angstrom": 1.915, "share_of_its_oxygens_on_Si": 0.2, "share_of_its_oxygens_on_Hf": 0.68}, "V": {"effective_coordination_number": 3.88, "oxygen_bond_angstrom": 1.752, "share_of_its_oxygens_on_Si": 0.33, "share_of_its_oxygens_on_Hf": 0.33}}, "Si_O_Si_bridges": 44, "oxygens_on_one_Si": 8, "O_O_bonds": 0}, "structure_from_the_learned_potentials": {"cell_angstrom": [10.5, 10.5, 30.0], "elements": "O O O O O O Si O O O O O Si Si O O Si O O Si O O Si Si O O O Si O Si Si O O O O O Si O O O Si O O Si Si Si O Si Si Si Si Si O O Si Si O O O O O Si O O Si O O O O O O O Hf O Hf Hf O Hf Hf Hf O Hf O O O O O O O Hf Hf O Hf Hf O O O O Hf O O O Hf O O O O Hf O O O O O Hf O O O Hf Hf Hf O Hf O O O Hf Hf O O O O O O O O O O Hf Hf O O O Hf O O V V O O O O O O O O O O Ta Ta O O O O Ta O Ta O Ta O Ta O O", "tags": "1101110100001111010000111111010101100110101000101111100111111001100000012111212122221221212121112122112121121112211121111222212211221222212111221111111111111111111111111111", "positions_angstrom": [[9.78, 2.536, 11.499], [2.643, 3.609, 15.924], [5.738, 10.232, 6.396], [5.979, 8.634, 13.294], [3.451, 7.426, 14.16], [4.74, 1.339, 10.427], [6.43, 6.566, 7.625], [1.324, 4.267, 10.986], [1.25, 0.537, 7.509], [0.655, 1.933, 5.389], [3.642, 8.702, 6.835], [6.142, 5.999, 9.146], [7.53, 4.532, 13.49], [5.111, 6.801, 10.138], [10.079, 1.234, 9.142], [5.072, 0.609, 12.863], [0.728, 7.141, 8.025], [2.287, 1.945, 9.477], [9.621, 7.134, 5.479], [8.644, 1.46, 8.364], [10.139, 5.967, 7.783], [3.02, 0.403, 5.716], [4.716, 4.743, 12.589], [9.352, 9.569, 12.583], [7.626, 6.976, 11.896], [7.097, 1.678, 11.681], [10.028, 5.956, 11.542], [2.09, 7.564, 13.265], [0.461, 9.756, 5.284], [6.792, 8.369, 11.934], [0.999, 1.764, 8.546], [4.665, 5.766, 11.312], [2.16, 6.698, 7.373], [0.994, 6.871, 9.614], [7.807, 4.052, 11.948], [4.944, 6.432, 6.91], [1.363, 0.512, 5.893], [8.001, 2.548, 9.461], [10.498, 10.092, 11.58], [7.773, 0.113, 8.138], [3.432, 0.787, 9.702], [8.379, 9.39, 5.967], [0.82, 3.604, 13.436], [7.14, 9.61, 7.024], [4.124, 10.233, 6.774], [3.674, 7.267, 7.545], [4.917, 3.208, 12.133], [10.28, 2.947, 6.374], [1.03, 5.927, 10.944], [9.047, 6.646, 12.589], [1.582, 10.389, 11.855], [8.209, 2.713, 11.092], [8.842, 2.689, 17.624], [0.056, 8.493, 7.43], [9.87, 8.713, 5.977], [5.479, 1.74, 11.794], [7.94, 9.531, 11.783], [2.086, 6.807, 11.825], [6.014, 5.084, 13.509], [9.674, 8.044, 13.106], [1.62, 1.538, 12.111], [9.252, 5.818, 6.427], [8.962, 2.128, 6.912], [5.742, 8.185, 10.727], [0.788, 2.972, 11.935], [9.746, 4.379, 5.783], [3.961, 7.389, 9.14], [6.796, 8.162, 7.688], [7.65, 5.815, 6.832], [4.055, 0.388, 8.267], [0.745, 3.134, 7.689], [2.621, 10.172, 10.604], [5.14, 6.865, 23.186], [7.107, 7.496, 18.959], [3.243, 8.509, 20.57], [8.561, 1.033, 18.901], [5.139, 2.981, 24.659], [7.078, 8.665, 20.658], [3.389, 4.277, 24.289], [1.726, 0.862, 19.289], [1.64, 2.981, 24.662], [6.891, 9.528, 24.287], [10.39, 0.498, 22.901], [6.889, 3.027, 22.705], [10.338, 0.071, 19.286], [5.142, 8.233, 24.657], [5.139, 0.173, 24.711], [7.091, 10.05, 19.018], [3.388, 3.026, 22.704], [8.763, 6.113, 19.158], [3.39, 9.527, 24.287], [5.184, 9.608, 20.72], [6.887, 4.277, 24.289], [0.201, 3.452, 20.673], [8.77, 9.649, 21.041], [4.931, 7.099, 20.862], [3.39, 0.499, 22.897], [5.177, 1.914, 21.135], [8.638, 6.863, 23.187], [10.393, 8.278, 22.701], [6.937, 4.977, 19.189], [6.695, 2.086, 19.082], [10.39, 9.525, 24.288], [1.653, 1.914, 21.086], [3.391, 5.75, 22.9], [8.472, 5.534, 17.149], [1.61, 9.825, 20.824], [1.639, 6.863, 23.185], [6.643, 0.158, 14.989], [4.858, 5.82, 15.774], [5.174, 0.01, 17.467], [8.64, 8.232, 24.658], [8.639, 0.174, 24.716], [6.998, 3.403, 20.547], [0.475, 5.62, 18.252], [2.275, 6.072, 16.492], [10.391, 3.025, 22.707], [5.142, 0.716, 19.473], [6.299, 8.731, 17.419], [3.463, 3.42, 20.639], [9.026, 4.525, 20.351], [5.141, 1.614, 23.186], [3.391, 8.276, 22.702], [1.639, 5.423, 24.712], [5.139, 5.423, 24.714], [1.932, 4.218, 17.686], [1.64, 1.613, 23.189], [8.641, 2.982, 24.662], [1.93, 0.773, 17.197], [2.452, 7.547, 18.947], [8.636, 5.423, 24.715], [6.888, 5.749, 22.9], [1.776, 4.526, 20.876], [6.893, 8.278, 22.702], [1.639, 8.231, 24.656], [6.892, 0.501, 22.899], [1.641, 0.172, 24.715], [5.182, 5.908, 19.262], [10.389, 4.277, 24.291], [1.47, 7.419, 21.17], [5.175, 4.434, 20.819], [8.614, 7.118, 21.025], [8.642, 1.614, 23.19], [10.387, 5.749, 22.901], [3.547, 4.734, 18.789], [5.377, 10.052, 14.242], [4.013, 7.149, 15.844], [5.091, 8.626, 15.717], [1.922, 9.2, 12.98], [3.335, 4.781, 13.465], [3.31, 10.008, 19.028], [8.827, 0.162, 16.994], [7.737, 8.268, 16.098], [3.538, 2.044, 19.149], [9.339, 10.301, 14.038], [1.148, 6.504, 14.126], [3.812, 0.196, 15.023], [3.36, 10.218, 16.756], [8.916, 3.974, 16.32], [0.055, 8.396, 16.397], [2.586, 8.523, 16.59], [0.885, 2.835, 18.804], [0.215, 4.252, 15.934], [1.808, 4.694, 14.613], [7.835, 3.545, 14.77], [9.14, 9.411, 15.755], [8.659, 5.676, 13.825], [1.211, 7.337, 17.633], [8.71, 2.014, 20.798], [10.471, 8.801, 20.688], [10.181, 7.851, 19.018], [4.843, 7.363, 17.805]]}, "structure_after_r2SCAN": {"cell_angstrom": [10.5, 10.5, 30.0], "elements": "O O O O O O Si O O O O O Si Si O O Si O O Si O O Si Si O O O Si O Si Si O O O O O Si O O O Si O O Si Si Si O Si Si Si Si Si O O Si Si O O O O O Si O O Si O O O O O O O Hf O Hf Hf O Hf Hf Hf O Hf O O O O O O O Hf Hf O Hf Hf O O O O Hf O O O Hf O O O O Hf O O O O O Hf O O O Hf Hf Hf O Hf O O O Hf Hf O O O O O O O O O O Hf Hf O O O Hf O O V V O O O O O O O O O O Ta Ta O O O O Ta O Ta O Ta O Ta O O", "tags": "1101110100001111010000111111010101100110101000101111100111111001100000012111212122221221212121112122112121121112211121111222212211221222212111221111111111111111111111111111", "positions_angstrom": [[9.824, 2.705, 11.457], [2.763, 4.268, 15.957], [5.738, 10.232, 6.396], [6.045, 9.026, 13.171], [3.55, 7.756, 14.122], [4.815, 1.691, 10.21], [6.43, 6.566, 7.625], [1.333, 4.485, 11.041], [1.25, 0.537, 7.509], [0.655, 1.933, 5.389], [3.642, 8.702, 6.835], [6.142, 5.999, 9.146], [7.595, 4.729, 13.49], [5.177, 6.919, 10.113], [10.08, 1.23, 9.137], [4.898, 0.789, 12.56], [0.728, 7.141, 8.025], [2.294, 2.029, 9.435], [9.621, 7.134, 5.479], [8.644, 1.46, 8.364], [10.139, 5.967, 7.783], [3.02, 0.403, 5.716], [4.784, 4.943, 12.585], [9.397, 9.851, 12.47], [7.654, 7.215, 11.949], [7.096, 1.88, 11.676], [10.097, 6.251, 11.66], [2.193, 7.841, 13.242], [0.461, 9.756, 5.284], [6.844, 8.624, 11.843], [0.999, 1.764, 8.546], [4.74, 5.993, 11.354], [2.16, 6.698, 7.373], [0.98, 6.98, 9.614], [7.89, 4.227, 11.955], [4.944, 6.432, 6.91], [1.363, 0.512, 5.893], [8.043, 2.603, 9.448], [10.612, 10.238, 11.481], [7.773, 0.113, 8.138], [3.506, 0.948, 9.665], [8.379, 9.39, 5.967], [0.833, 3.759, 13.468], [7.14, 9.61, 7.024], [4.124, 10.233, 6.774], [3.674, 7.267, 7.545], [4.953, 3.433, 12.066], [10.28, 2.947, 6.374], [1.064, 6.143, 10.996], [9.076, 6.95, 12.664], [1.664, 10.603, 11.839], [8.244, 2.868, 11.075], [8.922, 3.428, 17.62], [0.056, 8.493, 7.43], [9.87, 8.713, 5.977], [5.476, 1.974, 11.652], [8.033, 9.736, 11.594], [2.149, 7.062, 11.806], [6.066, 5.243, 13.534], [9.642, 8.378, 13.173], [1.655, 1.744, 12.096], [9.252, 5.818, 6.427], [8.962, 2.128, 6.912], [5.838, 8.325, 10.61], [0.808, 3.162, 11.948], [9.746, 4.379, 5.783], [3.961, 7.389, 9.14], [6.796, 8.162, 7.688], [7.65, 5.815, 6.832], [4.055, 0.388, 8.267], [0.745, 3.134, 7.689], [2.771, 10.367, 10.655], [5.157, 7.855, 23.022], [7.102, 8.307, 18.783], [3.257, 9.453, 20.418], [8.564, 1.744, 18.846], [5.156, 3.971, 24.496], [7.043, 9.528, 20.474], [3.406, 5.267, 24.126], [1.754, 1.751, 19.115], [1.657, 3.972, 24.498], [6.908, 10.518, 24.123], [10.407, 1.488, 22.737], [6.906, 4.018, 22.541], [10.411, 0.87, 19.091], [5.159, 9.224, 24.494], [5.156, 1.164, 24.548], [7.014, 10.854, 18.814], [3.405, 4.017, 22.541], [8.796, 6.956, 18.968], [3.407, 10.518, 24.123], [5.187, 10.565, 20.575], [6.904, 5.268, 24.126], [0.229, 4.341, 20.493], [8.733, 10.611, 20.712], [5.034, 8.066, 20.722], [3.407, 1.49, 22.734], [5.163, 2.842, 20.941], [8.655, 7.854, 23.024], [10.41, 9.268, 22.537], [6.983, 5.794, 19.0], [6.744, 2.894, 18.958], [10.407, 10.515, 24.125], [1.686, 2.827, 20.924], [3.408, 6.74, 22.737], [8.562, 6.213, 17.005], [1.631, 10.745, 20.676], [1.656, 7.854, 23.021], [6.614, 0.742, 14.661], [5.02, 6.424, 15.843], [5.15, 0.816, 17.241], [8.657, 9.223, 24.495], [8.656, 1.164, 24.553], [7.048, 4.268, 20.377], [0.528, 6.43, 18.099], [2.47, 6.85, 16.544], [10.408, 4.015, 22.544], [5.14, 1.605, 19.264], [6.283, 9.535, 17.232], [3.534, 4.333, 20.482], [9.055, 5.438, 20.217], [5.158, 2.604, 23.023], [3.408, 9.267, 22.539], [1.656, 6.413, 24.549], [5.156, 6.414, 24.55], [2.032, 5.02, 17.658], [1.657, 2.604, 23.025], [8.658, 3.973, 24.498], [1.942, 1.575, 17.008], [2.48, 8.446, 18.83], [8.653, 6.413, 24.552], [6.905, 6.74, 22.736], [1.81, 5.42, 20.605], [6.91, 9.268, 22.538], [1.656, 9.222, 24.492], [6.909, 1.492, 22.736], [1.658, 1.163, 24.551], [5.274, 6.788, 19.17], [10.406, 5.268, 24.128], [1.472, 8.353, 21.008], [5.25, 5.365, 20.716], [8.637, 8.066, 20.852], [8.659, 2.605, 23.027], [10.404, 6.74, 22.738], [3.659, 5.624, 18.703], [5.354, 10.468, 14.073], [4.068, 7.679, 15.853], [5.079, 9.276, 15.557], [1.97, 9.46, 12.997], [3.378, 5.011, 13.396], [3.332, 10.904, 18.87], [8.808, 0.908, 16.858], [7.747, 8.992, 15.978], [3.533, 2.98, 18.938], [9.352, 10.788, 13.802], [1.235, 6.799, 14.115], [3.816, 0.848, 14.793], [3.341, 10.991, 16.539], [8.994, 4.609, 16.243], [0.048, 9.125, 16.255], [2.572, 9.295, 16.409], [0.873, 3.654, 18.651], [0.32, 4.83, 15.887], [1.832, 4.98, 14.509], [7.934, 3.822, 14.807], [9.139, 10.137, 15.623], [8.692, 5.921, 13.861], [1.267, 8.153, 17.511], [8.745, 2.91, 20.675], [10.485, 9.705, 20.492], [10.222, 8.679, 18.864], [4.824, 8.189, 17.682]]}, "run_times": ["melt and quench of 2 cells with the learned potential PET-MAD, 64 runs (172 atoms): 2,149 to 5,078 s each on 4 vCPUs (AMD EPYC, Intel Xeon).", "r²SCAN relaxation, 128 runs (172 atoms): 144 to 738 s each on 16 vCPUs (AMD EPYC, Intel Xeon).", "HSE06 single point, 4 runs (172 atoms): 580 to 1,245 s each on 16 vCPUs (AMD EPYC, Intel Xeon)."]}